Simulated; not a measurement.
{"formula": "LiMg2NpO6", "space_group": "R3", "property": "spin–orbit splittings at the band edges", "method": {"name": "r²SCAN with spin–orbit coupling", "program": "dft", "known_error": "In our tests on 11 semiconductors with no atom heavier than tellurium, r²SCAN's split-off energies were typically 5% under the measured ones (in Carrier and Wei, arXiv:cond-mat/0403409), while its gaps are usually too narrow, and its spin splittings have had only one test against measurement (Sakano et al., arXiv:1205.3005)."}, "notes": ["The bands, and so the gap, were made self-consistent with spin–orbit coupling, with no atom moved.", "Coordinates of k are in the reciprocal axes of the conventional cell.", "The remaining notes are on the crystal's structure and ground state.", "Where empty 5f levels set the gap, that in r²SCAN can be far narrower than a hybrid functional's, and we haven't tested it against measurement.", "With spin–orbit coupling a gap in r²SCAN is usually too narrow, so it needn't be nearer the real one than the gap without."], "values": {"r²SCAN_gap_without_the_coupling_eV": 1.32, "r²SCAN_gap_with_the_coupling_eV": 1.05, "valence_top_at": "near k = (0.3, 0.06, 0.77)", "conduction_bottom_at": "near k = (0.08, 0.12, 0.96)", "valence_spin_splitting_meV": 70, "conduction_spin_splitting_meV": 34}, "structure": {"cell": {"a": 5.273, "c": 14.257}, "sites": [["Li", "3a", 0, 0, 0], ["Mg", "3a", 0, 0, 0.2096], ["Mg", "3a", 0, 0, 0.7232], ["Np", "3a", 0, 0, 0.519], ["O", "9b", 0.0112, 0.3546, 0.7832], ["O", "9b", 0.0453, 0.6781, 0.2753]], "relaxed_in": "r²SCAN", "starting_structure": "a calculated one from the Alexandria database"}, "ground_state": {"method": "r²SCAN", "program": "dft", "energy_above_hull_meV_per_atom": 90, "magnetic_order": "none"}, "notes_on_the_results": {"notes": ["Without the coupling, neither edge is a threefold level that lies clear of the other bands, so no split-off energy is given.", "Spins at the valence edge: the band's two branches lie 70 meV apart. The edge is a valley away from the k-points at which time reversal makes them meet, so it has no linear coefficient. Of such points the band comes nearest to the edge at the zone-boundary point k = (0.5, 0, 0.5), 31 meV lower, near which its branches part by 2αk, with α of 0.21 eV Å roughly along [3 2 0] and next to nothing across it.", "Spins at the conduction edge: the band's two branches lie 34 meV apart. The edge is a valley away from the k-points at which time reversal makes them meet, so it has no linear coefficient. Of such points the band comes nearest to the edge at the zone-boundary point k = (0, 0, 1.5), 14 meV higher, near which its branches part by 2αk, with α of 0.08 eV Å along [0 0 1] and under 0.05 across it."]}, "run_times": {"this_property": ["r²SCAN+SOC single point with band energies (10 atoms, 98 k-points, with a search for the band edges over many further k-points): 83 s on 16 vCPUs (Intel Xeon)."]}}